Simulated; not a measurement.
{"formula": "La2PtGe", "space_group": "P2_1/m", "property": "optical response and colour of a metal", "method": {"name": "r²SCAN", "program": "dft", "known_error": "In our tests on 21 metals, its reflectance near 633 nm missed the measured one by 4 percentage points in the median, but by 19 to 28 in copper, TiN and AuAl₂, and in an earlier test by 38 in VN."}, "notes": ["The spectrum is that of independent particles, without local fields or spin–orbit coupling. The free electrons' damping isn't calculated, but taken as 0.1 eV. The transitions between bands are smeared by 0.1 eV, and their lifetimes, which would smooth peaks and dips, are left out.", "A reflectance is a flat surface's at normal incidence, and the colour is that of its mirror reflection in daylight. They and ε are means over polarisations. The film is free-standing and has that mean ε, and the sunlight is AM1.5G. The sphere is far smaller than the wavelength, and a value for a range is a mean over photon energy.", "r²SCAN misplaces the f levels of La, so the transitions from or to them are unreliable.", "The lowest plasmon is taken as the first energy at which ε₁ rises through zero with an ε₂ under 2, or under 5 if that zero is sharp. The strongest peak of energy loss can lie far higher. Over 8 eV ε₁ often grazes zero, so the plasmon can be many eV wide, and another zero could have counted. Its energy hasn't been tested against measurement."], "values": {"unscreened_plasma_energy_of_free_electrons_eV": 2.2, "least_unscreened_plasma_energy_over_polarisations_eV": 1.42, "polarisation_of_plasmon_and_onset": "in the direction in which the crystal conducts best", "lowest_plasmon_eV": 12.94, "interband_onset_eV": null, "reflectance_percent": {"450 nm": 44, "550 nm": 47, "633 nm": 52, "650 nm": 52}, "permittivity_at_633_nm": {"ε1": 0.38, "ε2": 19}, "interband_ε2": {"0.5 eV": 35, "0.75 eV": 34, "1 eV": 30, "1.25 eV": 24, "1.5 eV": 21, "2 eV": 18, "3 eV": 9.3, "5 eV": 9.4}, "colour_CIELAB": {"L*": 75, "a*": 2, "b*": 5, "C*": 5}, "sunlight_absorbed_by_an_opaque_piece_percent": 49, "daylight_through_a_10_nm_film_percent": 30, "width_of_hyperbolic_range_eV": 0.0, "absorption_of_a_small_sphere_in_water_um2_per_um3": {"400 to 700 nm": 18, "700 to 1350 nm": 5.7}, "mean_interband_ε2_from_800_to_2500_nm": 28}, "structure": {"cell": {"a": 6.086, "b": 4.451, "c": 8.441, "beta": 110.53}, "sites": [["La", "2e", 0.2279, 0.25, 0.4435], ["La", "2e", 0.2274, 0.25, 0.9156], ["Pt", "2e", 0.6612, 0.25, 0.2928], ["Ge", "2e", 0.6677, 0.25, 0.7947]], "relaxed_in": "r²SCAN", "starting_structure": "a calculated one from the Alexandria database"}, "ground_state": {"method": "r²SCAN", "program": "dft", "energy_above_hull_meV_per_atom": 36, "magnetic_order": "none"}, "notes_on_the_results": {"notes": ["The free electrons' plasma energy is 2.20 eV (2.7 along c, 2.3 along b and 1.4 perpendicular to the bc plane). The plasmon is given for light polarised in the direction in which the crystal conducts best. That polarisation's ε₁ first rises through zero at 0.69 eV, but with an ε₂ of 28 that is too damped to count as a plasmon. The lowest zero that is sharp, or has little loss, is the plasmon at 12.94 eV.", "Up to 8 eV, the mean ε₂ of the transitions between bands has a local peak of 11 at 4.0 eV. For light polarised in the direction in which the crystal conducts best, the ε₂ of the transitions between bands is already over 1 at 0.3 eV, the lowest energy that is looked at, so no onset is given. A clear window, in which it stays under 1 just above the plasmon, is looked for only where the plasmon lies under 5 eV.", "At 633 nm, by axis, ε is −1.3 + 23i along b, −0.96 + 20i along a and 3.4 + 14i perpendicular to the ab plane. Depending on the polarisation, the reflectance runs from 43 to 57%, a contrast of 14 points.", "The absorption of a small sphere of it in water has no strong, clear peak between 0.5 and 5 eV, but rises to 52 μm² per μm³ by 5 eV. The sphere's plasmon needs ε₁ near −3.5 and a small ε₂.", "From 4.61 eV to 5.37 eV, ε₁ is negative for one polarisation and positive for another, and that is the widest of several such stretches. But to count as hyperbolic it has to be larger in size than ε₂ in both, and no such range is 0.05 eV wide. Within that stretch it comes nearest at 4.96 eV, where ε is −2.1 + 9.8i along b and 1.4 + 9.5i at 5° from c."]}, "run_times": {"this_property": ["r²SCAN single point with independent-particle optics (8 atoms, 270 k-points, 117 empty bands, k·p interpolation between the k-points): 58 min on 4 vCPUs (AMD EPYC)."]}}